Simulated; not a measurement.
{"formula": "PtAs2", "space_group": "Pa-3", "property": "sound speeds, the Debye temperature, and rough estimates of the thermal conductivity", "method": {"name": "Christoffel's equation for sound, starting from the crystal as relaxed in BLYP", "program": "dft", "run_in": "BLYP", "by_quantity": ["Debye temperature, longitudinal speed of sound, transverse speed of sound: BLYP, from the elastic constants"], "in_general": "The elastic constants, from strained cells in the ground state's own method, give the speeds and the Debye temperature. Cahill's model gives the conductivity of a glass, and Slack's formula a rough one for the crystal, with no scattering calculated and the anharmonicity guessed from Poisson's ratio. In our test on 51 measured crystals, with r²SCAN's elastic constants, Slack's was typically off by a factor of 2.6, either way. The ground state's own program gives the stresses. Our own scripts fit the elastic constants to them, and apply the published formulas."}, "structure": {"cell": {"a": 6.191}, "sites": [["Pt", "4a", 0, 0, 0], ["As", "8c", 0.3844, 0.3844, 0.3844]], "relaxed_in": "BLYP", "starting_structure": "a measured one from the Crystallography Open Database"}, "values": {"longitudinal_sound_speed_of_a_polycrystal_in_km/s": 4.58, "shear_sound_speed_of_a_polycrystal_in_km/s": 2.71, "Debye_mean_of_the_sound_speeds_in_km/s": 2.98, "highest_sound_speed_in_any_direction_in_km/s": 4.96, "lowest_sound_speed_in_any_direction_in_km/s": 2.44, "acoustic_impedance_of_a_polycrystal_in_MRayl": 44.2, "Debye_temperature_from_the_elastic_constants_in_K": 328, "least_lattice_thermal_conductivity_at_300_K_by_Cahill's_model_in_W/(m_K)": 0.71, "lattice_thermal_conductivity_at_300_K_by_Slack's_formula_in_W/(m_K)": null}, "notes_on_the_results": {"notes": ["Sound, from the elastic constants by the DFT code's BLYP: in a polycrystal 4.58 km/s lengthwise and 2.71 in shear, from a bulk modulus of 108 GPa, a shear modulus of 71.0 GPa and a density of 9.66 g/cm³. Its acoustic impedance is 44.2 MRayl.", "The three waves' speeds in km/s are 4.96, 2.44 and 2.44 along a. Over all directions they range from 2.44 to 4.96.", "Debye temperature: 328 K, from a mean speed of 2.98 km/s, which is over the single crystal's directions and weights the slowest waves most.", "Cahill's model gives 0.71 W/(m K) at 300 K for the conductivity that its lattice would have as a glass, which is roughly the least that it could have.", "In BLYP it is a metal, whose electrons carry and scatter heat, so Slack's estimate is left out."]}, "run_times": {"this_calculation": ["BLYP relaxation in a fixed cell for the elastic constants, 2 runs (12 atoms, 11×11×11 k-mesh, 4 steps): 2.2 to 2.6 min each on 16 vCPUs (Intel Xeon)."]}}